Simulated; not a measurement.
{"formula": "NiIr2", "space_group": "Cm", "property": "Bader charges", "method": {"name": "r²SCAN, with Bader's analysis of the density", "program": "our DFT code", "known_error": "In our tests on over 100 crystals, our DFT code's and VASP's mean charges of an element differed by 0.01 e in the median, and by about 0.3 e at most, in perchlorates, where our DFT code's match a calculation with all the electrons."}, "notes": ["Sites are numbered by element in the order of the structure's list, and are given only where an element's atoms differ by 0.05 e or more.", "A Bader charge is not an oxidation state: in a salt it's usually smaller, and in an alloy it also counts how the atoms share the space.", "Our own script averages the atoms' charges, and gives any maximum of the density on a bond between two like atoms of a non-metal or metalloid to those atoms.", "Electrons between the atoms, as in an electride, count as an atom's unless the density has a maximum there.", "The values leave out spin–orbit coupling.", "The remaining notes are on the crystal's structure and ground state.", "r²SCAN can give a metal moments that are too large, or that the real one lacks, and can choose the wrong order."], "values": {"mean_charges_e": {"Ni": 0.33, "Ir": -0.17}, "charges_of_unlike_sites_e": {"Ir1": -0.2, "Ir2": -0.15, "Ir3": -0.11, "Ir4": -0.21}, "mean_basin_volumes_Å3": {"Ni": 10.1, "Ir": 14.9}}, "structure": {"cell": {"a": 9.676, "b": 2.698, "c": 6.297, "beta": 103.99}, "sites": [["Ni", "2a", 0, 0, 0], ["Ni", "2a", 0.3361, 0, 0.6748], ["Ir", "2a", 0.058, 0, 0.6207], ["Ir", "2a", 0.3907, 0, 0.2799], ["Ir", "2a", 0.6679, 0, 0.3378], ["Ir", "2a", 0.7225, 0, 0.9465]], "relaxed_in": "r²SCAN", "starting_structure": "a calculated one from the Alexandria database"}, "ground_state": {"method": "r²SCAN", "program": "our DFT code", "energy_above_hull_meV_per_atom": 71, "magnetic_order": "ferromagnetic"}, "notes_on_the_results": {"notes": ["The remaining notes are on the crystal's structure and ground state.", "Another structure of this formula, one from Alexandria in space group Immm, lies 64 meV per atom below the crystal."]}, "run_times": {"this_property": ["Our DFT code, r²SCAN single point with Bader charges (6 atoms, 1,152 k-points, spin-polarised): 2.2 min on 16 vCPUs (Intel Xeon)."]}}